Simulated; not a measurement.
{"formula": "BaCrWO6", "space_group": "C2", "property": "band gap and magnetic moments under pressure", "method": {"name": "r²SCAN+U (U = 1 eV on Cr and 3 eV on W), from cells of slightly less and more volume with the shape and atoms relaxed, at 0 K", "program": "dft", "known_error": "In our tests of r²SCAN on nine mostly stiff crystals without moments, the gap's dE/d ln V was on average 1.0 eV from the measured one and its dE/dP 7 meV per GPa, though a soft crystal's error per GPa can be many times that, and those tests say nothing of a magnet's slopes."}, "notes": ["The slopes leave out spin–orbit coupling, which can change them.", "The remaining notes are on the crystal's structure and ground state.", "In our tests on oxides, the gap in r²SCAN with a U missed measured ones by 0.5 eV on average, and was about as often too wide as too narrow.", "r²SCAN+U can choose the wrong magnetic order, or give one to a crystal that really has none."], "caution": "Some of these results are doubtful; see the notes after them.", "values": {"gap_slope_with_pressure_meV_per_GPa": 4.3, "gap_slope_with_log_volume_eV": -0.37, "least_direct_gap_slope_with_log_volume_eV": -0.41, "log_moment_slope_with_log_volume": 0.3, "hydrostatic_bulk_modulus_GPa": 86.8}, "structure": {"cell": {"a": 5.071, "b": 9.101, "c": 5.675, "beta": 91.91}, "sites": [["Ba", "2a", 0, 0, 0], ["Cr", "2b", 0, 0.3421, 0.5], ["W", "2b", 0, 0.6665, 0.5], ["O", "4c", 0.1067, 0.5013, 0.3127], ["O", "4c", 0.2029, 0.2045, 0.3014], ["O", "4c", 0.2052, 0.7966, 0.3066]], "relaxed_in": "r²SCAN+U (U = 1 eV on Cr and 3 eV on W)", "starting_structure": "a calculated one from the Alexandria database"}, "ground_state": {"method": "r²SCAN+U", "program": "dft", "energy_above_hull_meV_per_atom": 87, "band_gap_eV": 1.12, "band_gap_with_spin_orbit_eV": 1.11, "magnetic_order": "ferromagnetic", "kind_of_order_is_decided_in_this_method": false}, "notes_on_the_results": {"notes": ["With 2% less and more volume (steps of 0.02 in ln V), and the shape and atoms relaxed, in the same magnetic order, the pressure changes by +1.80 and −1.67 GPa, which is a bulk modulus of 86.8 GPa. Each 1% of volume changes a by 0.19%, b by 0.13% and c by 0.67%, and the angles too.", "The r²SCAN+U gap changes by +8 meV when squeezed and by −7 meV when stretched, so dE/d ln V is −0.37 eV and dE/dP is 4.3 meV per GPa.", "The least direct gap changes by +9 meV when squeezed and by −8 meV when stretched, so its dE/d ln V is −0.41 eV and its dE/dP is 4.8 meV per GPa.", "The integral of the spin density's size, which is 0.27 μB per atom, changes by −0.60% when squeezed and by +0.62% when stretched, so d ln m/d ln V is 0.30. The net moment doesn't change.", "Its elastic constants didn't settle whether the structure is mechanically stable, and these results are for it with its symmetry kept.", "A slope of under 1 eV in the volume is within the method's error, so even its sign is unsure.", "The remaining notes are on the crystal's structure and ground state.", "The magnetic order is undecided, since the lowest states are too close to rank with confidence."]}, "run_times": {"this_property": ["r²SCAN+U relaxation in a fixed cell, 7 runs (9 atoms, 300 k-points, spin-polarised): from 25 s (1 step) to 76 s (7 steps) on 16 vCPUs (Intel Xeon), summing to 6.0 min.", "r²SCAN+U single point with band energies, 3 runs (9 atoms, 300 k-points, bands at 71 k-points, spin-polarised): 18 to 24 s each on 16 vCPUs (Intel Xeon), summing to 66 s.", "Together these used 1.9 vCPU-hours."]}}